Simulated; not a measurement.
{"material": "amorphous Ga₀.₉Y₀.₁O₁.₅ on 4H-SiC", "family": "amorphous insulators on GaN and silicon carbide", "design": {"channel": "4H-SiC", "host": "Ga", "guest": "Y", "share": 0.1, "nitrogen": 0}, "what": "one cell of amorphous Ga₀.₉Y₀.₁O₁.₅", "formula": "Ga43Y5O72", "method": "Quenched from the melt with the learned potential PET-MAD, which also gave the vibrations, and relaxed with its cell in r²SCAN (our DFT code). The gap with vibrations is from one snapshot, so its difference from the gap at rest is noisy. A gap is at Γ. It passes over one filled level for every 20 anions, and up to as many empty ones that are spread over fewer than ten atoms. The optical permittivity is from r²SCAN in VASP.", "check_against_measurements": {"summary": "Barriers for holes were compared with 18 photoemission values from three groups, mostly of simple oxides on GaN. A change of insulator within one group's values was 0.63 eV off, against 1.03 eV for predicting no change, but among the metal oxides alone it was hardly better than predicting no change. Barriers for electrons failed the same check (1.6 eV off, no better than no change), and oxynitrides, the interface's own dipole and the other properties are unchecked.", "properties": {"barrier for holes": {"bar": "missed, with an error in a change of 0.63 eV, where 0.5 was allowed and predicting no change gives 1.03", "least_change_taken_as_resolved": "0.65 eV"}}, "failed": {"barrier for electrons": "an error in a change of 1.63 eV, against a bar of 0.50 and 1.60 for predicting no change"}}, "caveats": ["The hybrid's gaps of these glasses can miss those of real films by about 2 eV either way. Silica's is 9.9 eV against a measured 8.9 (Afanas'ev and Stesmans, 2000), and MgO's barriers on GaN are 2.3 eV for holes and 0.1 for electrons, against a measured 1.2 and 2.8 (Supardan and colleagues, 2019)."], "caution": "Some of these results are doubtful; see the notes after them.", "quench_ps": 14.4, "partly_crystallised": false, "density_g_cm3": 4.946, "optical_permittivity_zz": 3.381, "gap_ev": {"r2scan": 2.784, "hse06": 3.934, "dielectric_dependent_pbe0": 5.135, "dielectric_dependent_pbe0_with_vibrations": 4.979}, "cations": {"Ga": {"anions_around": 4.349, "median_bond_angstrom": 1.879}, "Y": {"anions_around": 6.2, "median_bond_angstrom": 2.272}}, "largest_force_left_ev_angstrom": 0.053, "structure_from_learned_potential": {"lattice_angstrom": [[11.598, 0.0, 0.0], [0.0, 11.598, 0.0], [0.0, 0.0, 11.598]], "sites_fractional": [["O", 0.4693, 0.7833, 0.2738], ["Ga", 0.1371, 0.9567, 0.6697], ["O", 0.2544, 0.3963, 0.7575], ["O", 0.5397, 0.372, 0.1002], ["Ga", 0.6327, 0.9634, 0.4476], ["O", 0.1525, 0.8488, 0.3503], ["Ga", 0.4169, 0.0654, 0.2018], ["Y", 0.6683, 0.4369, 0.6487], ["O", 0.4691, 0.4555, 0.6375], ["Ga", 0.5831, 0.2394, 0.4371], ["O", 0.1422, 0.3255, 0.0189], ["O", 0.1337, 0.8305, 0.0611], ["O", 0.5883, 0.1643, 0.9652], ["Y", 0.8278, 0.7963, 0.2959], ["O", 0.4434, 0.3067, 0.3869], ["O", 0.906, 0.2445, 0.5938], ["O", 0.61, 0.8207, 0.5191], ["O", 0.2354, 0.1527, 0.8888], ["Ga", 0.2061, 0.4711, 0.6222], ["Ga", 0.8775, 0.9113, 0.5824], ["O", 0.4065, 0.2357, 0.7271], ["O", 0.7552, 0.1287, 0.7545], ["O", 0.5961, 0.567, 0.2791], ["O", 0.996, 0.701, 0.236], ["O", 0.7394, 0.4001, 0.2356], ["Ga", 0.0444, 0.3253, 0.3658], ["Ga", 0.4432, 0.6193, 0.2611], ["O", 0.629, 0.2347, 0.5985], ["Ga", 0.951, 0.5319, 0.5251], ["Ga", 0.2825, 0.2441, 0.0099], ["O", 0.8312, 0.3865, 0.7636], ["Ga", 0.4439, 0.4482, 0.48], ["O", 0.9658, 0.2629, 0.2308], ["Ga", 0.7646, 0.7839, 0.9828], ["Ga", 0.3746, 0.5044, 0.0532], ["O", 0.2256, 0.6116, 0.701], ["O", 0.6118, 0.4134, 0.4633], ["Ga", 0.8154, 0.24, 0.8438], ["O", 0.3095, 0.973, 0.251], ["Ga", 0.5948, 0.6154, 0.891], ["O", 0.114, 0.2139, 0.6914], ["O", 0.3649, 0.4594, 0.2128], ["O", 0.2689, 0.0421, 0.6385], ["Ga", 0.8274, 0.6796, 0.7451], ["O", 0.6807, 0.922, 0.3057], ["Ga", 0.0742, 0.772, 0.4636], ["O", 0.5805, 0.3529, 0.8205], ["Ga", 0.9402, 0.5534, 0.255], ["O", 0.9723, 0.2347, 0.856], ["Ga", 0.7715, 0.1651, 0.5827], ["Ga", 0.7161, 0.4987, 0.3758], ["O", 0.5313, 0.9786, 0.1126], ["O", 0.7135, 0.7804, 0.1317], ["O", 0.9488, 0.9293, 0.2206], ["O", 0.5066, 0.9859, 0.6933], ["Ga", 0.076, 0.1246, 0.8899], ["Ga", 0.408, 0.9927, 0.566], ["O", 0.053, 0.4283, 0.6014], ["O", 0.6809, 0.6118, 0.7446], ["O", 0.8072, 0.6139, 0.3114], ["O", 0.7604, 0.0109, 0.5381], ["O", 0.3423, 0.2023, 0.1458], ["Ga", 0.3626, 0.6678, 0.7713], ["Ga", 0.4729, 0.7372, 0.51], ["O", 0.4843, 0.6106, 0.0897], ["O", 0.3667, 0.8578, 0.4835], ["O", 0.2295, 0.5656, 0.9957], ["Ga", 0.0295, 0.8892, 0.9427], ["Y", 0.87, 0.4835, 0.9413], ["O", 0.2735, 0.4593, 0.4798], ["Ga", 0.6267, 0.1082, 0.1081], ["Ga", 0.3176, 0.8358, 0.3261], ["Ga", 0.0373, 0.1639, 0.5593], ["O", 0.0817, 0.9791, 0.8168], ["O", 0.9432, 0.4461, 0.3815], ["O", 0.5118, 0.0675, 0.4627], ["O", 0.7924, 0.525, 0.5305], ["O", 0.8091, 0.8336, 0.7032], ["O", 0.1115, 0.2082, 0.4338], ["O", 0.0328, 0.0505, 0.023], ["Ga", 0.1818, 0.4418, 0.8999], ["Ga", 0.8022, 0.2552, 0.2551], ["O", 0.6814, 0.5238, 0.9913], ["Ga", 0.6188, 0.3254, 0.9718], ["Ga", 0.4413, 0.3146, 0.2241], ["O", 0.9559, 0.6344, 0.6645], ["O", 0.0874, 0.6138, 0.4558], ["O", 0.4631, 0.7272, 0.6689], ["Ga", 0.2047, 0.7215, 0.9653], ["O", 0.9202, 0.8136, 0.4664], ["O", 0.6262, 0.7746, 0.9006], ["O", 0.0073, 0.0094, 0.5886], ["O", 0.9575, 0.4859, 0.1103], ["O", 0.5407, 0.1705, 0.2321], ["O", 0.1252, 0.8095, 0.6153], ["O", 0.7775, 0.3105, 0.9803], ["O", 0.4465, 0.6045, 0.4344], ["Ga", 0.0782, 0.8339, 0.2096], ["Ga", 0.9001, 0.0222, 0.1043], ["Ga", 0.2629, 0.186, 0.7281], ["Ga", 0.585, 0.8519, 0.1936], ["O", 0.8494, 0.6711, 0.9049], ["O", 0.2821, 0.6673, 0.2853], ["O", 0.7817, 0.1224, 0.147], ["O", 0.8712, 0.9048, 0.9844], ["O", 0.0727, 0.746, 0.8687], ["O", 0.3165, 0.7748, 0.8734], ["O", 0.1355, 0.4251, 0.2707], ["Ga", 0.2088, 0.5444, 0.3562], ["Ga", 0.9909, 0.3458, 0.7268], ["O", 0.7366, 0.2036, 0.3939], ["O", 0.353, 0.3761, 0.9513], ["Ga", 0.4233, 0.3963, 0.7805], ["Ga", 0.6256, 0.5047, 0.1408], ["Ga", 0.0912, 0.6931, 0.7222], ["Ga", 0.055, 0.3658, 0.141], ["Y", 0.5646, 0.1491, 0.7696], ["Y", 0.612, 0.8328, 0.7152], ["O", 0.4496, 0.5567, 0.8519], ["O", 0.0374, 0.4625, 0.842]]}, "structure_after_r2scan": {"lattice_angstrom": [[11.739, -0.136, 0.077], [-0.136, 11.581, -0.216], [0.077, -0.216, 11.351]], "sites_fractional": [["O", 0.4722, 0.7867, 0.2804], ["Ga", 0.1355, 0.9549, 0.6663], ["O", 0.2546, 0.3967, 0.7599], ["O", 0.5408, 0.374, 0.1068], ["Ga", 0.631, 0.9611, 0.4481], ["O", 0.1538, 0.8514, 0.3574], ["Ga", 0.417, 0.0625, 0.199], ["Y", 0.6666, 0.4337, 0.6487], ["O", 0.4693, 0.4545, 0.6406], ["Ga", 0.5808, 0.2372, 0.4302], ["O", 0.1432, 0.3249, 0.0142], ["O", 0.1373, 0.8432, 0.0674], ["O", 0.5871, 0.1643, 0.9645], ["Y", 0.8266, 0.7971, 0.2939], ["O", 0.4394, 0.3026, 0.3892], ["O", 0.9098, 0.2396, 0.587], ["O", 0.6085, 0.8204, 0.5199], ["O", 0.2307, 0.1526, 0.8843], ["Ga", 0.2062, 0.468, 0.6238], ["Ga", 0.8749, 0.9122, 0.582], ["O", 0.4045, 0.2355, 0.7253], ["O", 0.7496, 0.1292, 0.7492], ["O", 0.6037, 0.5773, 0.2853], ["O", 0.9941, 0.7108, 0.2277], ["O", 0.7383, 0.4013, 0.2345], ["Ga", 0.0431, 0.3201, 0.3607], ["Ga", 0.449, 0.6227, 0.2668], ["O", 0.6297, 0.2354, 0.5944], ["Ga", 0.9522, 0.5267, 0.5236], ["Ga", 0.2817, 0.2448, 0.0087], ["O", 0.8318, 0.3841, 0.762], ["Ga", 0.4437, 0.4468, 0.4813], ["O", 0.9612, 0.2582, 0.221], ["Ga", 0.768, 0.7852, 0.9817], ["Ga", 0.3727, 0.5081, 0.0553], ["O", 0.2261, 0.6117, 0.7053], ["O", 0.6094, 0.4144, 0.4592], ["Ga", 0.8143, 0.2393, 0.8429], ["O", 0.3125, 0.9687, 0.2525], ["Ga", 0.5958, 0.6167, 0.8922], ["O", 0.1161, 0.2184, 0.6815], ["O", 0.3627, 0.4598, 0.2189], ["O", 0.2664, 0.0418, 0.6344], ["Ga", 0.8247, 0.6788, 0.7372], ["O", 0.6828, 0.9237, 0.3025], ["Ga", 0.0709, 0.7666, 0.4623], ["O", 0.5792, 0.3547, 0.8223], ["Ga", 0.951, 0.5602, 0.2609], ["O", 0.9691, 0.2303, 0.8507], ["Ga", 0.7708, 0.1674, 0.5722], ["Ga", 0.7191, 0.5012, 0.3771], ["O", 0.5328, 0.9739, 0.1107], ["O", 0.7118, 0.7716, 0.1309], ["O", 0.9482, 0.9394, 0.2306], ["O", 0.5036, 0.9862, 0.694], ["Ga", 0.0725, 0.1269, 0.8908], ["Ga", 0.4063, 0.9929, 0.5666], ["O", 0.0543, 0.4278, 0.5978], ["O", 0.6795, 0.6095, 0.7433], ["O", 0.8166, 0.6145, 0.3179], ["O", 0.7627, 0.0093, 0.5328], ["O", 0.3445, 0.1977, 0.1418], ["Ga", 0.3633, 0.6678, 0.7795], ["Ga", 0.4705, 0.7382, 0.5144], ["O", 0.4859, 0.6106, 0.0966], ["O", 0.3645, 0.8534, 0.4888], ["O", 0.23, 0.5674, 0.0005], ["Ga", 0.0335, 0.8924, 0.9482], ["Y", 0.8691, 0.4886, 0.9414], ["O", 0.274, 0.458, 0.4786], ["Ga", 0.6264, 0.1061, 0.1061], ["Ga", 0.3166, 0.8331, 0.328], ["Ga", 0.0385, 0.1575, 0.5507], ["O", 0.0777, 0.9783, 0.8161], ["O", 0.9422, 0.4388, 0.3772], ["O", 0.5118, 0.0639, 0.4611], ["O", 0.7948, 0.5212, 0.5337], ["O", 0.8054, 0.833, 0.7024], ["O", 0.1062, 0.1993, 0.4184], ["O", 0.0345, 0.0576, 0.0288], ["Ga", 0.1763, 0.4439, 0.901], ["Ga", 0.801, 0.2594, 0.2519], ["O", 0.6806, 0.5263, 0.9907], ["Ga", 0.6194, 0.3264, 0.9745], ["Ga", 0.4383, 0.3144, 0.2242], ["O", 0.9576, 0.6342, 0.6629], ["O", 0.0831, 0.609, 0.4408], ["O", 0.4648, 0.7269, 0.6762], ["Ga", 0.2043, 0.7255, 0.9752], ["O", 0.9199, 0.809, 0.4663], ["O", 0.6285, 0.7768, 0.9032], ["O", 0.0084, 0.0056, 0.5864], ["O", 0.9609, 0.4882, 0.1103], ["O", 0.54, 0.1709, 0.2336], ["O", 0.1258, 0.8044, 0.6156], ["O", 0.7761, 0.3142, 0.9823], ["O", 0.4441, 0.6022, 0.4372], ["Ga", 0.0765, 0.8477, 0.2172], ["Ga", 0.9027, 0.0289, 0.1123], ["Ga", 0.2603, 0.1882, 0.7239], ["Ga", 0.5861, 0.8496, 0.1914], ["O", 0.8498, 0.6726, 0.8999], ["O", 0.2856, 0.6669, 0.2856], ["O", 0.779, 0.1231, 0.1433], ["O", 0.8755, 0.9057, 0.9905], ["O", 0.0765, 0.7454, 0.876], ["O", 0.3209, 0.776, 0.8874], ["O", 0.1364, 0.4175, 0.2657], ["Ga", 0.218, 0.5364, 0.3491], ["Ga", 0.9892, 0.3419, 0.7217], ["O", 0.7361, 0.2053, 0.392], ["O", 0.3581, 0.3746, 0.9546], ["Ga", 0.4228, 0.3958, 0.785], ["Ga", 0.6281, 0.5089, 0.1441], ["Ga", 0.0921, 0.6912, 0.7251], ["Ga", 0.0488, 0.3645, 0.135], ["Y", 0.5624, 0.1535, 0.7658], ["Y", 0.6112, 0.8387, 0.7197], ["O", 0.4487, 0.5589, 0.859], ["O", 0.0356, 0.4616, 0.8419]]}, "notes_on_the_results": {"known_limit": "Against 12 measured cases on GaN and SiC, ten of this method's conduction edges were within about 0.8 eV, as often high as low. MgO's was about 3 eV too low, and that of an oxide of Al and Ti 1.5 eV too high. So a change in the barrier for electrons between insulators was no better than predicting none. "}, "run_times": ["r²SCAN and HSE06 on the channel's crystal in our DFT code (8 atoms): 8 s on 16 vCPUs (Intel Xeon).", "melt, quench and vibrations of the glass with PET-MAD, 6 runs (120 atoms): 2,027 to 2,249 s each on 4 vCPUs (AMD EPYC).", "r²SCAN relaxation of the glass in our DFT code, 6 runs (120 atoms): 120 to 262 s each on 16 vCPUs (AMD EPYC).", "levels of the glass in our DFT code, once with HSE06 and twice with dielectric-dependent PBE0, 6 runs (120 atoms): 415 to 576 s each on 16 vCPUs (AMD EPYC, Intel Xeon).", "melt and quench of the insulator on the channel with PET-MAD, 10 runs (290 atoms): 598 to 3,081 s each on 16 vCPUs (AMD EPYC, Intel Xeon).", "r²SCAN relaxation of the stack in our DFT code, 10 runs (386 atoms): 175 to 486 s each on 16 vCPUs (AMD EPYC, Intel Xeon)."]}